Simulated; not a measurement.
{"step": "Al(CH3)2Cl* → Al(CH3)Cl* + CH3*", "covered_by": "CH3*, 12 in the cell, or 8.6 a nm²", "face": "Al₃Ta(110)", "about": "Part of a network of reactions for the thermal atomic layer deposition of Al3Ta on itself. The slab was cut from the crystal at rev-vdW-DF2's lattice (a = 3.846, c = 8.550 Å), and is 8.1 Å thick, with its lowest 57% of atoms held and Al outermost. In rev-vdW-DF2 it had the lowest surface energy of 23 endings of 9 low-index faces that aren't polar, each in its smallest cell, at chemical potentials midway between those of the film's equilibria with its two neighbouring solids. In rev-vdW-DF2's tests of this slab with Cl, CO and an adatom, a finer k-mesh than the energies' moved an energy of adsorption by up to 0.01 eV (0.7%), a wider cell (where the site was the same) by 0.01 eV (0.6%), and more held layers by 0.04 eV (2.3%), where the percentages are of those energies' mean size.", "method": "Plane-wave PAW DFT in our DFT code. rev-vdW-DF2 made the structures and vibrations, from starts that learned potentials proposed, and r²SCAN+rVV10, optB88-vdW and RPBE are single points on those structures. optB88-vdW is close kin to rev-vdW-DF2, so their agreement shows little. RPBE has no dispersion, so it binds large fragments too weakly, to the slab and to each other. A star marks what is adsorbed. Energies are electronic, with no zero-point energy unless they say so. PET-MAD ran with D3 dispersion. The slab is Al66Ta18, with its lowest 48 atoms held, in a cell of 1.40 nm² by 25 Å, with a dipole correction. Its k-mesh is 2×2 shifted for structures and 3×3 for energies, which are extrapolated from a Gaussian smearing of 0.2 eV. Each energy had a search for lower electronic states. rev-vdW-DF2's also tested for a magnet, and the other methods have spin only where it found one. In a bond or a structure the slab's atoms are marked (s) and the layer's (l), and z is from the slab's highest atom under the layer alone. Atoms count as bonded within 1.22 times the sum of their covalent radii plus 0.1 Å, and hollows of different stacking aren't told apart. Wavenumbers are with the slab held still, so by the reduced mass the stretch of a bond to one of its atoms is too low, by up to about half where that atom is much the lighter. The layer is held still too, so the stretch of a heavy atom's bond to one of its light atoms can be several times too low. The layer's copies are spectators, and whatever the equation names is added to them. Every structure has that same count, which stay whole on the slab but are arranged anew, and its energy is taken against the layer alone, as its own search arranged it, which needn't be the lowest way. What is added can squeeze the spectators into the rest of a small cell, which can cost more than on a wide face at this coverage. Only a metal atom that is added, bare or in a complex, may bond to spectators, and not if one of its ligands is their like. Any other bond to one counts as another species, and so as another step. Whether such a layer would form, or last at a process's temperature, isn't tested here. Each reactant and product is at its lowest found, in a cell of its own with the whole layer. But Al(CH3)2Cl* was sought by landing the free molecule, so a lower form may lie behind a barrier. A path may pass through such a form, and the values still count from the given one.", "the_layer_alone_in_rev-vdW-DF2": {"copies_by_their_bonds": {"C to 1 Al": 9, "C to 1 Al and 1 Ta; H to 1 Ta": 3}}, "search": "The learned potential PET-MAD began 18 scans and 40 guesses with the bonds half made, tried tops in 112 further arrangements of the spectators, and refined the lowest. A further search put DFT's top on the clean face among the spectators. DFT tried only the lowest few paths, and a lower one may exist. Moves between sites, of the spectators too, are taken to be faster than the step.", "known_errors": ["Against 15 barriers of small molecules on Ru, Rh, Ir and NiAl, derived from measurements (three are those of functionals that match molecular beams, one of them RPBE), the mean absolute error was 0.41 eV (46% of the mean size) in rev-vdW-DF2, 0.50 (55%) in r²SCAN+rVV10, 0.35 (39%) in optB88-vdW and 0.16 (18%) in RPBE. On average rev-vdW-DF2 put the 7 from the gas 0.56 eV (77%) too low, the 5 splittings on the surface 0.29 eV (31%) too low and the 3 recombinations 0.28 eV (22%) too high. In rev-vdW-DF2, 29 differences between them of over 0.2 eV (0.87 on average) were 58% off, and 86% had the right sign. So rev-vdW-DF2 missed our pass mark (0.2 eV and 25%, with differences under 50% off and 85% right in sign). RPBE met it. Trends between faces are barely tested. No measured case had a halogen, a precursor or a large ligand, or was on Mo or a silicide.", "In all 26 whole reactions that were checked against tabulated enthalpies (of metal halides, carbonyls and RuO₄), all four methods put the way from the gaseous precursor to the film too far uphill, by a mean 1.6 to 1.9 eV a molecule (47% to 57% of the mean size). Their spread doesn't show this error, and how it's shared among the steps is unknown.", "That check is of clean faces. Among spectators only two values were checked, water's binding among O on Ru and CO's barrier to burning among O on Rh (with 0.44 of a layer, against the measured 0.5), and the mean absolute error was 0.18 eV (20% of the mean size) in rev-vdW-DF2, 0.33 (37%) in r²SCAN+rVV10, 0.18 (21%) in optB88-vdW and 0.27 (30%) in RPBE. These are too few for a pass.", "A lower arrangement may exist. A fragment that is no step's reactant has seldom had such a start.", "Of 161 random states and tops on covered faces, a search twice as long from another seed found one lower by over 0.1 eV for 29 (18%), by 1.12 eV at most, and only a higher one for 25. It found one for 1 of the 2 that had none.", "In 14 random cases with no spin in the narrower cells, VASP's r²SCAN+rVV10 gave the saddles' heights over their two ends within 0.008 eV of this program's on average (1.0% of their mean size), and 0.04 eV at worst."], "outcome": "The top is a saddle that was converged on DFT's forces, with a negative curvature along its mode. DFT relaxations from its two sides gave the structures before and after it. Those could stop at 0.05 eV/Å, so either may be a shelf and no true minimum.", "top_above_the_reactants_eV": {"covered": {"rev-vdW-DF2": 2.9, "r²SCAN+rVV10": 2.78, "optB88-vdW": 3.25, "RPBE": 4.44, "range": "1.66 eV, 50% of their mean size (0.47 eV without RPBE)"}, "clean": {"rev-vdW-DF2": 0.43, "r²SCAN+rVV10": 0.47, "optB88-vdW": 0.45, "RPBE": 0.39}}, "top_above_the_free_molecule_eV": {"covered": {"r²SCAN+rVV10": 2.16, "optB88-vdW": 2.56, "RPBE": 4.58, "signs": "agree"}, "clean": {"rev-vdW-DF2": -1.08, "r²SCAN+rVV10": -1.23, "optB88-vdW": -1.03, "RPBE": -0.23}}, "rise_of_the_top_from_the_clean_face_eV": {"rev-vdW-DF2": 3.43, "r²SCAN+rVV10": 3.39, "optB88-vdW": 3.59, "RPBE": 4.81, "range": "1.42 eV, 37% of their mean size (0.20 eV without RPBE)", "signs": "agree"}, "rates": {"about": "By transition-state theory, at kT/h over the highest in free energy of the top and the two sides, with no tunnelling, diffusion or count of equivalent paths. Where two fragments meet, a constant is per site, and is to be multiplied by both coverages. The adsorbate's atoms vibrate harmonically on a rigid slab, with imaginary modes and those under 50 cm⁻¹ raised to that, which understates the entropy of what is loosely bound. They leave out the layer's own vibrations and the entropy of its arrangements. The products apart have no energy here, so no rise to them is counted.", "°C": [200, 300, 400], "forward": {"rev-vdW-DF2_zero_point_change_to_the_top_eV": 0.06, "rev-vdW-DF2_prefactor_over_the_top_at_300_°C_per_s": "5.6e+09", "log10_rate_constant_per_s": {"rev-vdW-DF2": [-21.6, -16.2, -12.4], "r²SCAN+rVV10": [-20.4, -15.2, -11.5], "optB88-vdW": [-25.4, -19.4, -15.1], "RPBE": [-38.1, -29.8, -24.0], "range": [17.7, 14.6, 12.5], "range_without_RPBE": [5.0, 4.2, 3.6]}}, "from_the_gas": {"about": "Of an ideal gas that is trapped at every collision, and then either leaves or takes this step, on 15 sites a nm². It assumes a free way to where the path begins, which may be a ready hole in the layer, so the real chance may be orders of magnitude lower.", "collisions_per_site_and_s_at_10_Pa": [8400.0, 7600.0, 7000.0], "log10_chance_per_collision_if_the_way_in_is_free": {"rev-vdW-DF2": [-33.6, -29.0, -25.8], "r²SCAN+rVV10": [-31.6, -27.4, -24.4], "optB88-vdW": [-35.9, -30.9, -27.4], "RPBE": [-57.4, -48.6, -42.5], "range": [25.8, 21.2, 18.1], "range_without_RPBE": [4.3, 3.5, 3.0]}}}, "in_rev-vdW-DF2": {"apart": {"Al(CH3)2Cl*": "it lies clear of the slab", "CH3*": "C to 1 Al"}, "along_the_path": {"before": {"eV_against_the_top_on_the_structures_mesh": -0.71, "parting_Al1–C6_Å": 2.0, "bonded": "Al to 1 Al; Cl to 1 Al"}, "top": {"eV_against_the_top_on_the_structures_mesh": 0.0, "parting_Al1–C6_Å": 2.48, "bonded": "Al to 4 Al and 1 Ta; C to 1 Al; Cl to 1 Al"}, "after": {"eV_against_the_top_on_the_structures_mesh": -0.08, "parting_Al1–C6_Å": 3.13, "bonded": "Al to 4 Al and 1 Ta; C to 1 Al; Cl to 1 Al"}}, "at_the_top": {"bonds_to_the_slab_Å": {"Al1–Al(s)": [2.68, 2.98, 3.03, 3.06], "Al1–Ta(s)": [2.83], "C6–Al(s)": [2.17], "Cl10–Al(s)": [2.36]}, "own_bonds_Å": {"Al1–C2": 1.99, "Al1–C6": 2.48, "Al1–Cl10": 2.34}, "bader_charge_e": "not given, as its basins were doubtful", "work_function_eV": {"the_layer_alone": 4.65, "with_it": 4.41}, "wavenumbers_cm-1": "24i 138 151 165 178 201 219 237 265 293 324 366 419 555 590 679 687 706 1174 1197 1400 1409 1422 1427 2917 2953 3004 3025 3040 3077", "to_the_nearest_spectators_Å": ["H7–H(l) 1.92", "H3–H(l) 1.96", "C6–H(l) 2.19"], "structure_Å": "Al1 0.00 0.00 1.44; C2 0.84 0.16 3.24; H3 1.94 0.20 3.24; H4 0.49 1.06 3.76; H5 0.54 -0.70 3.85; C6 -1.85 1.50 2.14; H7 -2.70 2.20 2.10; H8 -1.17 1.94 2.87; H9 -2.28 0.59 2.57; Cl10 -1.54 -1.66 2.05; Ta(s) 0.15 -0.04 -1.39; Al(s) -1.35 1.86 0.06; Al(s) 1.48 -2.25 0.00; Al(s) 1.47 2.21 -0.02; Al(s) -1.25 -2.12 -0.25; H(l) -4.31 1.40 1.44; H(l) 2.93 -0.89 1.95; H(l) -1.53 3.59 1.59"}}, "notes": ["Al(CH3)2Cl* is bound differently on the clean face (Al to 3 Al and 1 Ta; C to 1 Al; Cl to 1 Al), so the two faces' values are of unlike states.", "On the clean face, the Al–C distance is already 2.66 Å in the minimum before the saddle, which is past what counts as a bond.", "In RPBE the reactant lies above the free molecule at this structure, so barriers and rates from that state mean little there."], "run_times": ["a search for a fragment's layers with the learned potential PET-MAD (172 atoms): 5,309 s on 16 vCPUs (AMD EPYC).", "anneals by molecular dynamics, and relaxations with a learned potential, and not DFT (132 atoms): 122 s on one shared H100.", "relaxations with a learned potential, and not DFT (132 atoms): 1 s on one shared H100.", "rev-vdW-DF2 relaxation of a slab in our DFT code, 5 runs (132 atoms): 141 to 398 s each on 16 vCPUs (AMD EPYC, Intel Xeon).", "rev-vdW-DF2 single point on a slab in our DFT code, with a search for lower electronic states, 3 runs (132 to 142 atoms): 26 to 377 s each on 16 vCPUs (AMD EPYC, Intel Xeon).", "a search for a fragment's poses with the learned potential PET-MAD (94 atoms): 876 s on 16 vCPUs (AMD EPYC).", "a search for a step's saddles with the learned potential PET-MAD, 3 runs (94 to 142 atoms): 531 to 2,672 s each on 16 vCPUs (AMD EPYC).", "a search for a fragment's poses among spectators with the learned potential PET-MAD (142 atoms): 1,909 s on 16 vCPUs (Intel Xeon).", "rev-vdW-DF2 search for a saddle and its ends in our DFT code, with the learned potential PET-MAD choosing the steps (142 atoms): 858 s on 16 vCPUs (Intel Xeon).", "r²SCAN+rVV10 single point on a slab in our DFT code, with a search for lower electronic states, 2 runs (132 to 142 atoms): 175 to 181 s each on 16 vCPUs (AMD EPYC).", "optB88-vdW single point on a slab in our DFT code, with a search for lower electronic states, 2 runs (132 to 142 atoms): 86 to 93 s each on 16 vCPUs (AMD EPYC, Intel Xeon).", "RPBE single point on a slab in our DFT code, with a search for lower electronic states, 2 runs (132 to 142 atoms): 79 to 124 s each on 16 vCPUs (AMD EPYC, Intel Xeon).", "rev-vdW-DF2 force constants of an adsorbate by finite differences in our DFT code, 2 runs (142 atoms): 443 to 876 s each on 16 vCPUs (AMD EPYC, Intel Xeon)."]}